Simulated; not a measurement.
{"formula": "Ra2Sn", "space_group": "Fm-3m", "property": "relaxed structure and formation energy", "method": {"name": "r²SCAN", "program": "dft", "known_error": "On alloys and other crystals with few anions or none in our tests, it missed measured formation enthalpies by 0.05 eV per atom and volumes by 1.5% on average."}, "notes": ["A learned potential took the relaxation's first steps, and DFT finished it. No distortion of lower symmetry was looked for, except any that an order of spins or orbitals brings, so the crystal may be unstable against one.", "The values with spin–orbit coupling rest on a further run, with no atom moved. All the others leave it out.", "The hull is built from a list of measured and predicted phases of these elements, in the same method. Most of those were relaxed by a learned potential and then loosely by DFT, which in a few left the potential's cell as it was.", "The formation energy is relative to bcc Ra and grey Sn.", "Nearly all the compounds of Ra from which the hull is built are copies of like elements' compounds, so a missing competing phase is likelier than usual.", "Radium has no stable isotope, so this crystal is radioactive."], "caution": "Some of these results are doubtful; see the notes after them.", "structure": {"cell": {"a": 8.656}, "sites": [["Ra", "8c", 0.25, 0.25, 0.25], ["Sn", "4a", 0, 0, 0]], "relaxed_in": "r²SCAN", "before_relaxation": {"source": "a guess, made by putting other elements into another crystal's structure, with its cell estimated from like compounds, by learned potentials and a fit to DFT's volumes", "space_group": "Fm-3m", "cell": {"a": 8.509}, "sites": [["Ra", "8c", 0.25, 0.25, 0.25], ["Sn", "4a", 0, 0, 0]]}}, "values": {"formation_energy_eV_per_atom": -0.595, "energy_above_hull_meV_per_atom": 32, "cohesive_energy_eV_per_atom": 2.66, "band_gap_eV": 0.19, "gap_is_direct": false, "least_direct_gap_eV": 0.33, "density_g_per_cm3": 5.85, "volume_Å3_per_atom": 54.04, "magnetic_order": "none", "formation_energy_with_spin_orbit_eV_per_atom": -0.601, "band_gap_with_spin_orbit_eV": 0.15, "least_direct_gap_with_spin_orbit_eV": 0.28, "dimensions_of_bonding": 3, "is_polar": false, "nearest_neighbours_Å": {"Ra–Sn": 3.75}, "neighbours": {"Ra": "4 Sn at 3.75 Å and 6 Ra at 4.33 Å", "Sn": "8 Ra at 3.75 Å [cube]"}, "lowest_mixture_of_other_formulas": [{"formula": "Ra9Sn5", "space_group": "R-3", "share_of_atoms": 0.933, "formation_energy_eV_per_atom": -0.613, "structure_is_by_analogy": true}, {"formula": "Ra", "share_of_atoms": 0.067}], "energy_above_that_mixture_meV_per_atom": -23}, "notes_on_the_results": {"notes": ["With a gap as narrow as this crystal's, r²SCAN can put the wrong valley lowest, as it does in Ge.", "The crystal lies 32 meV per atom above another structure of this formula, one built by analogy with a form of Ba₂Sn, in space group Pnma. That structure has a formation energy of −0.626 eV per atom and 48.7 Å³ per atom, and is listed with 12 atoms in its primitive cell. On its own mesh of k-points, that structure's gap is 0.2 eV in r²SCAN (a full calculation, which looks between those k-points, may find it up to 1 eV narrower, or closed).", "The relaxed crystal is itself among the listed phases, one built by analogy with a form of Ca₂Sn.", "No moments survive from a start with parallel spins.", "The band gap is indirect, from X to Γ. The least direct gap lies at X.", "Spin–orbit coupling changes the gap by at most a third, and on average narrows the direct gaps by under a third of the least one, so the bands are taken not to be inverted by it.", "In r²SCAN, a gap as narrow as this crystal's is often half the real one, or less."]}, "run_times": {"relaxation_and_ground_state": ["The learned potential PET-MAD, first guess at the structure, which DFT may not use (3 atoms): 15 s on 4 vCPUs (Intel Xeon).", "r²SCAN single point, 4 runs (3 atoms, 4×4×4 k-mesh): from 2 s (light settings) to 7 s (spin-polarised) on 4 vCPUs (AMD EPYC), summing to 14 s.", "r²SCAN relaxation, 2 runs (3 atoms): 6 s (6×6×6 k-mesh, 3 steps) and 8 s (5×5×5 k-mesh, 5 steps) on 4 vCPUs (AMD EPYC).", "r²SCAN single point with band energies, 3 runs (3 atoms, 5×5×5 k-mesh): from 3 s (bands at 13 k-points) to 4 s (bands at 47 k-points) on 4 vCPUs (AMD EPYC), summing to 10 s.", "r²SCAN+SOC single point with band energies (3 atoms, 4×4×4 k-mesh, bands at 7 k-points): 11 s on 4 vCPUs (AMD EPYC).", "r²SCAN+SOC single point with band energies (3 atoms, 4×4×4 k-mesh, with a search for the band edges over many further k-points): 14 s on 16 vCPUs (AMD EPYC).", "Together these used 8.0 vCPU-minutes."]}}